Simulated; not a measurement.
{"formula": "HfZrCoNi", "space_group": "F-43m", "property": "orbital make-up of the electronic states", "method": {"name": "r²SCAN, with Löwdin's projections of the states", "program": "our DFT code", "known_error": "In our tests on 61 crystals, our DFT code and VASP agreed within 0.05 eV on a centre and 1 point on a share nine times in ten, but another choice of orbitals often changes a share by 10 to 60% of itself, and typically moves a centre by 0.1 eV, or by 0.3 for an early metal's d and 0.7 for a metal's p."}, "notes": ["Our DFT code projects the states on free atoms' orbitals, made orthogonal by Löwdin's method, and our own script averages over energy, so counts and shares are approximate.", "A shell's centre is the mean energy of the middle 80% of its filled states, over all its element's atoms, and its marks are the means around their 10% and 90% points. Its count includes its share of the bonds, so a formally empty shell has one too.", "Energies are from the Fermi level, and states are counted down to −12 eV, or −17 for Hf 5d and Zr 4d. A shell may have gaps between its marks, so its centre is a mean and needn't be a level. Weight in a distant band can pull a mark far out, and the centre too.", "Densities of states are of both spins, and are converged to about 5%, except beside narrow peaks and in dips. Those at the Fermi level are averaged over about 0.1 eV, so beside a steep edge they take in its tail.", "The rest of the states lies in shells that aren't named, such as most elements' outer s, or in no orbital, as between the atoms. Most metals' empty p shells aren't projected on, so their neighbours' counts and shares take in part of that weight.", "These states are calculated without spin–orbit coupling, which would split Hf 5d.", "The remaining notes are on the crystal's structure and ground state.", "r²SCAN puts the magnetic metals Cr, Fe and Co too low in energy beside many of their compounds, so one that has been made can seem unstable, most of all where that element is among its competing phases.", "r²SCAN can give a metal moments that are too large, or that the real one lacks, and can choose the wrong order."], "structure": {"cell": {"a": 6.367}, "sites": [["Hf", "4a", 0, 0, 0], ["Zr", "4b", 0.5, 0.5, 0.5], ["Co", "4c", 0.25, 0.25, 0.25], ["Ni", "4d", 0.75, 0.75, 0.75]], "relaxed_in": "r²SCAN", "starting_structure": "a calculated one from the Alexandria database"}, "values": {"filled_shells": {"Hf 5d": {"electrons_per_atom": 3.1, "centre_eV": -2.46, "lower_mark_eV": -4.3, "upper_mark_eV": -0.5}, "Zr 4d": {"electrons_per_atom": 3.2, "centre_eV": -2.47, "lower_mark_eV": -4.4, "upper_mark_eV": -0.4}, "Co 3d": {"electrons_per_atom": 7.8, "centre_eV": -2.4, "lower_mark_eV": -3.7, "upper_mark_eV": -1.3}, "Ni 3d": {"electrons_per_atom": 8.8, "centre_eV": -2.33, "lower_mark_eV": -3.4, "upper_mark_eV": -1.1}}, "states_at_the_fermi_level_per_eV_per_atom": 0.77, "mean_states_per_eV_per_atom_in_ranges_from_the_fermi_level": {"−1.5 to 0 eV": 0.74, "−0.3 to 0 eV": 0.72, "0 to 0.3 eV": 0.7, "0 to 1.5 eV": 0.85}, "shares_at_the_fermi_level_percent": {"Zr 4d": 27, "Hf 5d": 25, "Ni 3d": 21, "Co 3d": 11, "the rest": 17}, "states_at_the_fermi_level_per_eV_per_atom_of_its_element": {"Hf 5d": 0.76, "Zr 4d": 0.83, "Co 3d": 0.35, "Ni 3d": 0.64}}, "ground_state": {"method": "r²SCAN", "program": "our DFT code", "energy_above_hull_meV_per_atom": 100, "magnetic_order": "ferrimagnetic"}, "notes_on_the_results": {"notes": ["Within 1.5 eV of the Fermi level the density of states, per eV and atom and averaged over about 0.1 eV, is highest (1.62) at the lower end of that range. Within 1.5 eV of the Fermi level it is lowest (0.46) at −0.90 eV."]}, "run_times": {"this_property": ["Our DFT code, r²SCAN single point with density of states (4 atoms, 10×10×10 k-mesh, 18×18×18 k-mesh for the density of states, spin-polarised): 40 s on 4 vCPUs (AMD EPYC)."]}}